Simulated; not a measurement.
{"formula": "GaN", "space_group": "P6_3mc", "property": "electronic permittivity and Born charges", "method": {"name": "HSE06 perturbation theory, with the ions held, on the structure from r²SCAN", "program": "dft", "known_error": "In our tests of HSE06 on 19 crystals without moments, the electronic permittivity was typically 2% from the measured one, and at worst 35% too low."}, "notes": ["The indices and the reflectance, at normal incidence, hold well below the gap and above the vibrations, and the polarisability is by Clausius and Mossotti's relation. A single permittivity is a mean over directions, and the single index and the reflectance follow from the mean electronic permittivity. The principal indices are listed lowest first, and the birefringence is their spread.", "Tensors have x along a and y in the plane of a and b, and a Born tensor is that of the atom at its site's listed position, with a row for each direction of the field.", "The structure's stability wasn't tested in HSE06.", "The remaining notes are on the crystal's structure and ground state.", "The gap in r²SCAN is typically 20 to 30% too narrow, by our tests."], "values": {"electronic_permittivity": 5.13, "refractive_index": 2.26, "principal_refractive_indices": [2.254, 2.254, 2.286], "birefringence": 0.033, "reflectance_below_the_gap": 0.15, "electronic_polarisability_Å3_per_formula_unit": 3.14, "electronic_permittivity_tensor": [[5.08, 0, 0], [0, 5.08, 0], [0, 0, 5.23]], "born_charges_e": [{"site": "Ga", "mean": 2.69, "tensor": [[2.65, 0, 0], [0, 2.65, 0], [0, 0, 2.78]]}, {"site": "N", "mean": -2.69, "tensor": [[-2.65, 0, 0], [0, -2.65, 0], [0, 0, -2.78]]}]}, "measured": ["The measured electronic permittivity is 5.11, in the basal plane, at room temperature, by infrared reflectance, on a film (Chen et al., Proceedings of SPIE, 2008).", "The measured refractive index is 2.342, for light of 1,064 nm polarised along c, by prism coupling, on a film (Sanford et al., Journal of Applied Physics, 2003).", "The measured refractive index is 2.304, for light of 1,064 nm polarised in the basal plane, by prism coupling, on a film (Sanford et al., Journal of Applied Physics, 2003).", "An index that is measured with visible or near-infrared light lies above its long-wavelength limit, and the more so the nearer the light is to the gap.", "Measured: electronic permittivity 5.35 (wurtzite, high-frequency).", "Measured: electronic permittivity 5.35 (hexagonal, 298 K).", "Measured: refractive index 2.5 (298 K).", "Measured: refractive index 2.33 (wurtzite, visible range).", "Measured: refractive index 2.33."], "structure": {"cell": {"a": 3.183, "c": 5.183}, "sites": [["Ga", "2b", "1/3", "2/3", 0], ["N", "2b", "1/3", "2/3", 0.3769]], "relaxed_in": "r²SCAN", "starting_structure": "a calculated one from the Materials Project"}, "ground_state": {"method": "r²SCAN", "program": "dft", "energy_above_hull_meV_per_atom": 0, "magnetic_order": "none"}, "run_times": {"this_property": ["HSE06 single point (4 atoms, 144 k-points): 30 s on 16 vCPUs (Intel Xeon).", "HSE06 DFPT permittivity and Born charges with their ground state (4 atoms, 144 k-points, 600-point k-mesh for the field's response in a reduced basis, 48-point k-mesh for the exact exchange in that response): 67 s on 16 vCPUs (Intel Xeon).", "Together these used 26 vCPU-minutes."]}}